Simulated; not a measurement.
{"formula": "C5H7N3O2", "space_group": "P2_1/c", "property": "relaxed structure and formation energy", "method": {"name": "r²SCAN+rVV10", "program": "dft", "known_error": "On molecular and organic crystals with hydrogen in our tests, none with a Hubbard U, it put 14 formation energies 0.1 eV per atom below their measured enthalpies, and made volumes 5% too small, on average. Its competing phases and elements may have used any of our builds. Put on one zero, their energies agreed within 0.13 meV per atom in nine of ten, but about one magnetic run in fifty ended in another state."}, "notes": ["The hull is built from a list of measured and predicted phases of these elements, in the same method. Most of those were relaxed by a learned potential and then loosely by DFT, which in a few left the potential's cell as it was.", "The formation energy leaves out zero-point energy, which matters with so much hydrogen.", "The cohesive energy is relative to free atoms, and not to free molecules.", "An organic compound can lie far above the hull and still keep, since its bonds change only over high barriers.", "The groups are judged by their atoms' distances, and leave out bonds to metals.", "A label such as C1 counts that element's sites, in the structure's order.", "The formation energy is relative to graphite, H₂ molecules, O₂ molecules and N₂ molecules.", "In a crystal of molecules, the gap in r²SCAN+rVV10 was typically 35 to 45% narrower than by G₀W₀ in our tests."], "caution": "Some of these results are doubtful; see the notes after them.", "values": {"formation_energy_eV_per_atom": -0.223, "energy_above_hull_meV_per_atom": 284, "cohesive_energy_eV_per_atom": 4.63, "band_gap_eV": 4.36, "gap_is_direct": true, "least_direct_gap_eV": 4.36, "density_g_per_cm3": 1.53, "volume_Å3_per_atom": 9.03, "magnetic_order": "none", "covalent_groups_of_non_metals_per_formula_unit": {"C5H7N3O2": 1}, "dimensions_of_bonding": 0, "is_polar": false, "nearest_neighbours_Å": {"C–H": 1.08, "C–O": 1.22, "N–N": 1.31, "C–N": 1.33}, "neighbours": {"C1": "1 H at 1.08 Å, 1 N at 1.33 Å and 1 C at 1.40 Å (N–C–C 108°)", "C2": "1 N at 1.34 Å and 2 C at 1.40 and 1.46 Å", "C3": "2 O at 1.22 and 1.33 Å and 1 C at 1.46 Å", "C4": "3 H at 1.09 Å and 1 N at 1.45 Å", "C5": "3 H at 1.09 Å and 1 O at 1.45 Å", "H1, H2, H3, H4, H5, H6 and H7": "1 C at 1.08 to 1.09 Å", "O1": "1 C at 1.22 Å", "O2": "2 C at 1.33 and 1.45 Å (115° apart)", "N1 and N3": "1 C at 1.33 to 1.34 Å and 1 N at 1.31 to 1.33 Å (C–N–N 104°)", "N2": "2 N at 1.31 and 1.33 Å and 1 C at 1.45 Å"}, "lowest_mixture_of_other_formulas": [{"formula": "NH4CH2O2N", "space_group": "Ibam", "share_of_atoms": 0.647, "formation_energy_eV_per_atom": -0.731, "structure_is_from": "the Materials Project"}, {"formula": "C", "share_of_atoms": 0.206}, {"formula": "C3H6N6", "space_group": "P2_1/c", "share_of_atoms": 0.147, "formation_energy_eV_per_atom": -0.23}], "energy_above_that_mixture_meV_per_atom": 284}, "measured": ["Measured at 290 K: a = 3.948 Å, b = 7.955 Å, c = 21.655 Å and β = 92.05° (Prabakaran et al., Acta Crystallographica E, 2009; COD 2222571). The relaxed volume is 9.6% smaller. In the measured cell, the relaxed fractional coordinates put every atom but H within 0.18 Å of its measured place, and every H within 0.34 Å. A measured place of H is often rough, above all where it was found with X-rays, which hardly see H and put it too near the atom that it is bonded to.", "Measured: volume 10.00 Å³/atom (290 K, diffraction)."], "structure": {"cell": {"a": 3.708, "b": 7.778, "c": 21.323, "beta": 92.97}, "sites": [["C", "4e", -0.0177, 0.2153, 0.1423], ["C", "4e", 0.1429, 0.0578, 0.1286], ["C", "4e", 0.2111, 0.5887, 0.6705], ["C", "4e", 0.1936, 0.2271, 0.4859], ["C", "4e", 0.4748, 0.6376, 0.1829], ["H", "4e", -0.0634, 0.2119, 0.4595], ["H", "4e", 0.1227, 0.7392, 0.8144], ["H", "4e", 0.2346, 0.5784, 0.2006], ["H", "4e", 0.3556, 0.1763, 0.9637], ["H", "4e", 0.3321, 0.1038, 0.4884], ["H", "4e", 0.3474, 0.1807, 0.2782], ["H", "4e", 0.3867, 0.0487, 0.347], ["O", "4e", 0.1238, 0.5913, 0.7247], ["O", "4e", 0.3797, 0.7175, 0.6428], ["N", "4e", -0.0203, 0.1872, 0.591], ["N", "4e", 0.135, 0.2139, 0.0489], ["N", "4e", 0.2383, 0.0612, 0.0687]], "relaxed_in": "r²SCAN+rVV10", "before_relaxation": {"source": "a measured one from the Crystallography Open Database", "space_group": "P2_1/c", "cell": {"a": 3.948, "b": 7.955, "c": 21.655, "beta": 92.05}, "sites": [["C", "4e", 0.0151, 0.2258, 0.1403], ["C", "4e", 0.1592, 0.07, 0.1287], ["C", "4e", 0.2116, 0.5726, 0.6707], ["C", "4e", 0.231, 0.23, 0.4861], ["C", "4e", 0.4476, 0.6556, 0.1825], ["H", "4e", 0.0195, 0.2104, 0.4641], ["H", "4e", 0.0707, 0.7404, 0.8222], ["H", "4e", 0.2421, 0.6095, 0.1978], ["H", "4e", 0.3537, 0.1831, 0.9658], ["H", "4e", 0.3626, 0.1285, 0.487], ["H", "4e", 0.4063, 0.1895, 0.2834], ["H", "4e", 0.4403, 0.072, 0.3414], ["O", "4e", 0.1245, 0.5734, 0.7234], ["O", "4e", 0.3681, 0.7005, 0.644], ["N", "4e", 0.0197, 0.1815, 0.5895], ["N", "4e", 0.1662, 0.2179, 0.0491], ["N", "4e", 0.2547, 0.0685, 0.07]]}}, "notes_on_the_results": {"notes": ["DFT reaches this structure both by itself and after a learned potential has taken the relaxation's first steps. No distortion of lower symmetry was looked for, except any that an order of spins or orbitals brings, so the crystal may be unstable against one.", "Its volume ends 10% smaller and its cell's a ends 6% shorter than in the measured structure from which it began. The calculation leaves out thermal and zero-point expansion.", "The strongest bonds, judged by their lengths, form separate C₅H₇O₂N₃ groups, and the shortest contact between those is H–H at 2.08 Å. Between atoms other than H it is C–O at 2.99 Å.", "Another structure of this formula, a measured one (COD 2226342) in space group P-1, made of separate C₅H₇O₂N₃ molecules whose atoms are bonded differently, lies 3 meV per atom below the crystal, which counts as a tie, and its volume is about 4% smaller.", "No moments survive from a start with parallel spins.", "The band gap is direct, at Γ."]}, "run_times": {"relaxation_and_ground_state": ["The learned potential PET-MAD, first guess at the structure, which DFT may not use (68 atoms): 43 s on 4 vCPUs (AMD EPYC).", "r²SCAN+rVV10 single point, 2 runs (68 atoms, 18 k-points, spin-polarised): 27 to 30 s each on 16 vCPUs (Intel Xeon).", "r²SCAN+rVV10 relaxation, 5 runs (68 atoms): from 12 s (12 k-points, 2 steps) to 1.7 min (18 k-points, 14 steps) on 16 vCPUs (Intel Xeon), summing to 3.0 min.", "r²SCAN+rVV10 single point with band energies, 2 runs (68 atoms, 18 k-points): 16 s (bands at 12 k-points) and 31 s (bands at 52 k-points) on 16 vCPUs (Intel Xeon).", "Together these used 79 vCPU-minutes."]}}